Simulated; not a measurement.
{"formula": "HgZn2Te3", "space_group": "Cc", "property": "Raman spectrum", "method": {"name": "harmonic modes at Γ, from force constants by displacements in r²SCAN+rVV10, and Born charges and Raman tensors by perturbation theory in r²SCAN, with Placzek's formula for a powder's areas at 532 nm and 300 K, off resonance", "program": "The DFT code, with our own scripts for the modes, their symmetries and their areas", "known_error": "In our tests on 40 insulators, half of 110 measured Raman lines were met within 1.4%, and nine in ten within 7%; the line of largest area was the one that is measured strongest in 8 of 10 crystals (whose spectra we took from memory), and no efficiency was set against a measured one."}, "notes": ["Strongest means of largest area. Widths aren't calculated, and a narrow line may stand taller.", "Only a few kinds of bond are examined in naming a mode's motion, so it may also stretch others.", "Stability away from Γ wasn't calculated.", "The values leave out spin–orbit coupling.", "The remaining notes are on the crystal's structure and ground state.", "Without spin–orbit coupling, a narrow gap in r²SCAN+rVV10 of a compound of Sb, Te, Hg or Tl can be too wide as well as too narrow.", "With spin–orbit coupling a gap in r²SCAN+rVV10 is usually too narrow, so it needn't be nearer the real one than the gap without."], "caution": "Some of these results are doubtful; see the notes after them.", "values": {"lines_allowed_by_symmetry": 33, "strongest_line_cm-1": 127, "strongest_line_percent_of_area": 23, "strongest_line_efficiency_1e-9_per_cm_per_sr": 580, "total_efficiency_1e-9_per_cm_per_sr": 2500, "lines": [{"frequency_cm-1": 26, "symmetry": "A″", "area_percent_of_strongest": null, "kinetic_energy_and_motion": "Hg 63%, Te 32%"}, {"frequency_cm-1": 27, "symmetry": "A′", "area_percent_of_strongest": null, "kinetic_energy_and_motion": "Hg 59%, Te 33%"}, {"frequency_cm-1": 34, "symmetry": "A″", "area_percent_of_strongest": null, "kinetic_energy_and_motion": "Hg 56%, Te 32%"}, {"frequency_cm-1": 37, "symmetry": "A′", "area_percent_of_strongest": null, "kinetic_energy_and_motion": "Hg 42%, Te 38%, Zn 20%"}, {"frequency_cm-1": 44, "symmetry": "A′", "area_percent_of_strongest": null, "kinetic_energy_and_motion": "Te 41%, Hg 31%, Zn 28%"}, {"frequency_cm-1": 49, "symmetry": "A″", "area_percent_of_strongest": null, "kinetic_energy_and_motion": "Te 42%, Hg 30%, Zn 28%"}, {"frequency_cm-1": 54, "symmetry": "A″", "area_percent_of_strongest": 54, "kinetic_energy_and_motion": "Te 42%, Zn 37%, Hg 21%"}, {"frequency_cm-1": 57, "symmetry": "A′", "area_percent_of_strongest": 18, "kinetic_energy_and_motion": "Te 47%, Zn 37%, Hg 17%"}, {"frequency_cm-1": 64, "symmetry": "A′", "area_percent_of_strongest": 20, "kinetic_energy_and_motion": "Te 49%, Zn 42%"}, {"frequency_cm-1": 67, "symmetry": "A″", "area_percent_of_strongest": 8, "kinetic_energy_and_motion": "Te 49%, Zn 44%"}, {"frequency_cm-1": 111, "symmetry": "A″", "area_percent_of_strongest": 8, "kinetic_energy_and_motion": "Te 41%, Hg 34%, Zn 26%"}, {"frequency_cm-1": 111, "symmetry": "A′", "area_percent_of_strongest": 75, "kinetic_energy_and_motion": "Te 56%, Hg 24%, Zn 20%"}, {"frequency_cm-1": 120, "symmetry": "A″", "area_percent_of_strongest": "<1", "kinetic_energy_and_motion": "Te 62%, Zn 20%, Hg 17%"}, {"frequency_cm-1": 122, "symmetry": "A′", "area_percent_of_strongest": 5, "kinetic_energy_and_motion": "Te 57%, Zn 23%, Hg 20%"}, {"frequency_cm-1": 123, "symmetry": "A″", "area_percent_of_strongest": 2, "kinetic_energy_and_motion": "Te 86%"}, {"frequency_cm-1": 127, "symmetry": "A′", "area_percent_of_strongest": 100, "kinetic_energy_and_motion": "Te 87%"}, {"frequency_cm-1": 130, "symmetry": "A″", "area_percent_of_strongest": 27, "kinetic_energy_and_motion": "Te 73%, Hg 18%"}, {"frequency_cm-1": 134, "symmetry": "A′", "area_percent_of_strongest": 30, "kinetic_energy_and_motion": "Te 75%, Hg 19%"}, {"frequency_cm-1": 136, "symmetry": "A″", "area_percent_of_strongest": 2, "kinetic_energy_and_motion": "Te 85%"}, {"frequency_cm-1": 138, "symmetry": "A′", "area_percent_of_strongest": 22, "kinetic_energy_and_motion": "Te 86%"}, {"frequency_cm-1": 143, "symmetry": "A″", "area_percent_of_strongest": 3, "kinetic_energy_and_motion": "Te 86%"}, {"frequency_cm-1": 164, "symmetry": "A″", "area_percent_of_strongest": 6, "kinetic_energy_and_motion": "Zn 73%, Te 27%; stretches Zn–Te"}, {"frequency_cm-1": 168, "symmetry": "A′", "area_percent_of_strongest": 7, "kinetic_energy_and_motion": "Zn 72%, Te 27%; stretches Zn–Te"}, {"frequency_cm-1": 171, "symmetry": "A″", "area_percent_of_strongest": 2, "kinetic_energy_and_motion": "Zn 73%, Te 26%; stretches Zn–Te"}, {"frequency_cm-1": 171, "symmetry": "A′", "area_percent_of_strongest": 4, "kinetic_energy_and_motion": "Zn 65%, Te 35%; stretches Zn–Te"}, {"frequency_cm-1": 173, "symmetry": "A″", "area_percent_of_strongest": 3, "kinetic_energy_and_motion": "Zn 66%, Te 34%; stretches Zn–Te"}, {"frequency_cm-1": 174, "symmetry": "A′", "area_percent_of_strongest": 3, "kinetic_energy_and_motion": "Zn 67%, Te 33%; stretches Zn–Te"}, {"frequency_cm-1": 176, "symmetry": "A″", "area_percent_of_strongest": "<1", "kinetic_energy_and_motion": "Zn 56%, Te 43%; stretches Zn–Te"}, {"frequency_cm-1": 178, "symmetry": "A′", "area_percent_of_strongest": 4, "kinetic_energy_and_motion": "Zn 61%, Te 39%; stretches Zn–Te"}, {"frequency_cm-1": 179, "symmetry": "A″", "area_percent_of_strongest": 3, "kinetic_energy_and_motion": "Zn 58%, Te 42%; stretches Zn–Te"}, {"frequency_cm-1": 180, "symmetry": "A′", "area_percent_of_strongest": 4, "kinetic_energy_and_motion": "Zn 54%, Te 46%; stretches Zn–Te"}, {"frequency_cm-1": 186, "symmetry": "A′", "area_percent_of_strongest": 8, "kinetic_energy_and_motion": "Zn 55%, Te 45%; stretches Zn–Te"}, {"frequency_cm-1": 186, "symmetry": "A″", "area_percent_of_strongest": 8, "kinetic_energy_and_motion": "Zn 56%, Te 44%; stretches Zn–Te"}], "optical_modes_by_where_symmetry_allows_them": {"Raman and infrared": "16A′ + 17A″"}, "mean_electronic_permittivity": 9.3}, "structure": {"cell": {"a": 7.609, "b": 13.22, "c": 7.603, "beta": 109.23}, "sites": [["Hg", "4a", 0, 0.0868, 0], ["Zn", "4a", 0.0021, 0.2538, 0.5027], ["Zn", "4a", 0.0018, 0.417, 0.0013], ["Te", "4a", 0.1088, 0.418, 0.3689], ["Te", "4a", 0.1344, 0.2604, 0.871], ["Te", "4a", 0.1372, 0.0925, 0.3911]], "relaxed_in": "r²SCAN+rVV10", "starting_structure": "a calculated one from the Alexandria database"}, "ground_state": {"method": "r²SCAN+rVV10", "program": "dft", "energy_above_hull_meV_per_atom": 4, "magnetic_order": "none"}, "notes_on_the_results": {"notes": ["Its lines under 50 cm⁻¹ aren't counted among the strongest, in the shares or in the efficiencies. They lie close to the laser's own line, and their areas go nearly as the inverse square of an unsure frequency. As calculated, and in percent of the strongest line above 50 cm⁻¹, those areas are 9 at 26, 128 at 27, 33 at 34, 428 at 37, 287 at 44 and 122 at 49 cm⁻¹.", "The line at 111 cm⁻¹ is 75% as strong as the strongest, so the calculation's error could make them change places.", "In the vibration at 127 cm⁻¹, with the largest move of an atom taken as 0.1 Å, the first-order changes of length include 0.00 to +0.05 Å for Zn–Te (2.62 to 2.65 Å long, and changing most at 2.65) and −0.12 to +0.08 Å for Hg–Te (2.81 to 2.82 Å long).", "For the three strongest lines above 50 cm⁻¹, the sites with at least 15% of the kinetic energy are: Te1 (35%), Te2 (31%) and Te3 (21%) in the A′ line at 127 cm⁻¹; Te3 (39%) and Hg (24%) in the A′ line at 111 cm⁻¹; Zn1 (29%), Hg (21%), Te1 (18%) and Te2 (15%) in the A″ line at 54 cm⁻¹. An element's sites are numbered in the structure's order.", "With a least direct gap of only 0.97 eV in r²SCAN+rVV10, the Raman strengths are rough, and in our test a gap of 1.2 eV gave ZnO the wrong strongest line. They grow fast as a gap narrows, so any error in the gap shows in them, and a laser of 2.33 eV that is near the real gap, or above it, gives other strengths, by resonance.", "Polar modes are given at their transverse frequencies, with only the Raman area that is scattered within about 15 cm⁻¹ of those. Their longitudinal and oblique waves scatter at other frequencies, up to 199 cm⁻¹, and are left out of the lines, the total and the shares."]}, "run_times": {"this_property": ["r²SCAN+rVV10 finite-difference Γ-point phonons with their ground state (12 atoms, 4×4×4 k-mesh): 4.0 min on 16 vCPUs (AMD EPYC).", "r²SCAN DFPT permittivity and Born charges with their ground state (12 atoms, 4×4×4 k-mesh, further k-points of its own for the field's response): 2.6 min on 16 vCPUs (AMD EPYC).", "r²SCAN DFPT Raman tensors and χ⁽²⁾ with their ground state (12 atoms, 3×3×3 k-mesh, 6×6×6 k-mesh for the density and further k-points of its own for the field's response): 65 min on 16 vCPUs (AMD EPYC).", "Together these used 19 vCPU-hours."]}}